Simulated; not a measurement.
{"molecule": "Fe(CO)4(NCMe)", "what": "How (acetonitrile)tetracarbonyliron ionises, takes up an electron and breaks into ions, in the gas", "formula": "C6H3FeNO4", "ligands": {"CO": "carbonyl", "NCMe": "acetonitrile"}, "about": "Each species is calculated as one molecule in vacuum, in its lowest form found. Molecules are chosen to fill series, and some have never been made.", "series": ["The ions of M(CO)4(NCMe), in the gas", "The ions of Fe(CO)4L (L neutral), in the gas", "Ions by the loss of CO from M(CO)4(NCMe), in the gas", "Ions by the loss of CO from Fe(CO)4L (L neutral), in the gas", "Ions by the loss of NCMe from M(CO)4(NCMe), in the gas", "Ions by the loss of L from Fe(CO)4L (L neutral), in the gas"], "method": {"program": "PySCF 2.15.1, with density fitting. Our own code converges most of its orbitals, by direct minimisation, moves the atoms, and does some of its sums in a faster order.", "structures": "Relaxed in ωB97X-D3(BJ) and def2-TZVP (def2-SVP on C and H past 12 atoms), with core potentials beyond Kr, and with diffuse s and p functions for an anion. Differences of its forces gave the harmonic vibrations. Hirshfeld's charges and spins rest on spherical, spin-restricted Hartree–Fock atoms in their ground configurations, with fractional fillings.", "search": "A neutral's shapes, conformers and spins were searched with the learned potential OrbMol-v2, and then with DFT. Each ion was relaxed in its likely spins, first in def2-SVP, from the neutral's structure, from forms that the potential proposed and, with up to 8 atoms, from stretched and bent ones. It's the lowest form that any start reached, even if its bonds changed. Other isomers weren't searched for, and may lie lower. Anions were also given a start with an acetonitrile bound side-on. DFT then also relaxed Fe(CO)4(NCMe)⁻ and Fe(CO)3(NCMe)⁻ from the potential's forms with an acetonitrile split into CH3 and CN on the metal. DFT then also relaxed Fe(CO)4(NCMe)⁻ and Fe(CO)3(NCMe)⁻ from the potential's forms with CN on the metal, and the acetonitrile's CH3 on a CO. No neutral had such a start, so an affinity to one of those forms includes the energy of its change of bonds. Whatever its spin, such a further form is given only if, with the shared terms, it's over 0.05 eV below the first in ωB97M-V, and below it in another functional too.", "energies": "Differences of single points on those structures, with all electrons and scalar relativity (X2C), in x2c-TZVPPall with diffuse s, p and d functions (on H, x2c-TZVPall with a diffuse s). Each electronic state is the lowest found in ωB97X-D3(BJ), and the other methods start from it. Open shells are unrestricted, and so is a singlet where that was found to lower it. The main method is ωB97M-V, whose VV10 term is added after convergence, and B2GP-PLYP is a double hybrid. Each species has the spin that is lowest in ωB97M-V, unless all three other functionals put another lower. PBE0, and r²SCAN more so, tend to spread a hole or an extra electron too widely, which makes such ions too stable. An anion counts only if it holds its electron, in ωB97M-V and at its own structure, since the energy of one that doesn't depends on the basis.", "shared_terms": "Every method's value includes the same spin–orbit shift, from two-component X2C with Boettger's screening, in a split-valence basis, with 30% exact and 70% non-collinear Slater exchange, whose spin part is scaled where a transition metal's spin would otherwise change. In tests that scaling itself lowered a state by up to 0.14 eV (2% of an ionisation energy), and which states had it isn't recorded. The shift can also miss much of a degenerate level's lowering, which matters most in small radicals of heavy metals. Adiabatic values and thresholds are for 0 K, with the same unscaled zero-point energies. Vertical ones have none. An affinity is positive where the anion lies below the neutral.", "neutrals_whose_search_was_refined_in_PBE0-D3(BJ)_in_dft": ["Fe(CO)4(NCMe)", "Fe(CO)3(NCMe)", "CO", "Fe(CO)4", "MeCN"]}, "checks_against_measurements": ["On 24 measured vertical ionisation energies of transition metals' compounds (d⁰ and d¹⁰ halides and oxides, metallocenes and two carbonyls), ωB97M-V is off by a mean of 0.22 eV (2.3%), which passes the limit of 5% that was set beforehand, as do its trends. It had no case like this one, so this counts as unchecked.", "On 23 measured adiabatic ionisation energies of transition metals' compounds (small oxides, carbonyls, Cp compounds and three monofluorides), ωB97M-V is off by a mean of 0.22 eV (2.9%), which passes the limit of 5% that was set beforehand, as do its trends. It had no case like this one, so this counts as unchecked.", "On 36 measured adiabatic electron affinities of transition metals' compounds (mostly oxides and carbonyls, with only two halides), ωB97M-V is off by a mean of 0.20 eV (9.8%), which passes the limit of 12% that was set beforehand, as do its trends. It had no case like this one, so this counts as unchecked.", "On 14 measured vertical detachment energies (two thirds of them of metal halides' closed-shell anions), ωB97M-V is off by a mean of 0.13 eV (2.7%), but that is too few to judge. It gave no value for 1 more. Its mean signed error is -2.0%, and its largest is 0.22 eV. Its differences between related molecules are 17% off, and 5 of the 5 that are clearly not zero have the right sign. The other methods' mean errors are PBE0-D3(BJ) 11.1% on 14, r²SCAN-D4 15.0% on 14, B2GP-PLYP-D3(BJ) 5.4% on 14, CCSD(T) 1.2% on 14.", "On 16 measured thresholds of dissociative ionisation (of halomethanes, three hydrides and three carbonyls), ωB97M-V is off by a mean of 0.25 eV (2.1%), which passes the limit of 3% that was set beforehand, as do its trends. It had no case like this one, so this counts as unchecked.", "Vertical affinities and the other thresholds have no check of their own."], "check_of_the_search": "120 of these molecules, of up to 25 atoms, were drawn at random and calculated again from other starts, with twice the search. Of 63 main-group ones, 59 kept their ionisation energies and adiabatic affinity within 0.05 eV (about 0.5% of an ionisation energy), and in 1 a value changed by over 0.2 eV or only one search found the ion. Of 57 with a transition metal, 54 kept their ionisation energies and adiabatic affinity within 0.05 eV (about 0.5% of an ionisation energy), and in none a value changed by over 0.2 eV or only one search found the ion.", "check_in_a_second_code": "Psi4 1.11 repeated ωB97M-V's single points for 56 small molecules drawn at random, from its own first guess and with no search for the electronic state. Of 99 adiabatic ionisation energies and affinities, 88 agree within 0.02 eV (about 0.2% of an ionisation energy, or 1% of an affinity), and 9 differ by over 0.1 eV. In 8 of those Psi4's total energies are the higher, as they would be if it stopped in a higher state. The median difference is 0.3 meV. ", "doubts": ["Some of these results are doubtful; see the notes after them."], "ionisation": {"vertical_ionisation_energy": {"eV": {"ωB97M-V": 7.05, "PBE0-D3(BJ)": 7.28, "r²SCAN-D4": 7.56, "B2GP-PLYP-D3(BJ)": 8.57}, "agreement": "They agree on its sign, and span 1.52 eV (22% of ωB97M-V's).", "of_which_eV": {"spin–orbit": -0.01}}, "adiabatic_ionisation_energy": {"eV": {"ωB97M-V": 6.16, "PBE0-D3(BJ)": 6.5, "r²SCAN-D4": 6.95, "B2GP-PLYP-D3(BJ)": 7.98}, "agreement": "They agree on its sign, and span 1.82 eV (30% of ωB97M-V's).", "of_which_eV": {"zero-point": -0.03, "spin–orbit": 0.0}}, "the_ion's_relaxation_from_the_neutral's_structure_in_ωB97M-V_eV": -0.87, "the_orbital_that_is_emptied_in_ωB97M-V": {"percent_on": {"Fe 3d": 61, "C 2p": 19, "O 2p": 13, "C 2s": 4}, "rms_radius_Å": 1.5, "without_that_electron_it_is_a": "doublet"}}, "attachment": {"adiabatic_electron_affinity": {"the_ion_is": "loosely held pieces", "eV": {"ωB97M-V": 1.51, "PBE0-D3(BJ)": 1.69, "r²SCAN-D4": 1.88, "B2GP-PLYP-D3(BJ)": 0.06}, "agreement": "They agree on its sign, and span 1.82 eV (121% of ωB97M-V's).", "of_which_eV": {"zero-point": 0.08, "spin–orbit": 0.0}}, "anion's_vertical_detachment_energy": {"the_ion_is": "loosely held pieces", "eV": {"ωB97M-V": 3.05, "PBE0-D3(BJ)": 3.25, "r²SCAN-D4": 3.53, "B2GP-PLYP-D3(BJ)": 2.86}, "agreement": "They agree on its sign, and span 0.67 eV (22% of ωB97M-V's).", "of_which_eV": {"spin–orbit": 0.0}}, "the_extra_electron's_orbital_in_the_relaxed_anion_in_ωB97M-V": {"percent_on": {"Fe 3d": 51, "C 2p": 26, "O 2p": 16}, "rms_radius_Å": 1.6, "without_that_electron_it_is_a": "triplet"}, "notes": ["At the neutral's structure, Fe(CO)4(NCMe)⁻ isn't bound in these calculations, so no vertical affinity is given.", "Fe(CO)4(NCMe)⁻ has 1 stretched or broken Fe–N bond (6.52 Å). Without the long bond, its pieces are C4FeO4 (Hirshfeld charge -0.95) and C2H3N (Hirshfeld charge -0.05).", "A spectrum is unlikely to show the adiabatic value, since that form is so unlike the neutral, and a barrier may lie between them.", "With its dipole of 7.1 D in ωB97M-V, the neutral probably does hold an electron at its own structure, in a diffuse orbital, by up to a few tenths of an eV."]}, "breaking": {"a_threshold_is": "The least energy that an electron has to bring, for two parts at rest in their lowest forms. An ion can appear later than that, since no barrier or rate of breaking is calculated, and attachment happens only at the molecule's resonances, which aren't calculated either. A negative threshold means that the step gives out energy. To break a bond into neutrals or an ion pair, an electron usually has to excite the molecule first, which can take several eV more than the energy given. Only the breaks that are listed were calculated, and another, such as one within a ligand or the loss of H2 or HX, may need less.", "breaks": [{"parts": [{"species": "Fe(CO)3(NCMe)", "name": "(acetonitrile)tricarbonyliron", "spins": {"Fe(CO)3(NCMe)": "triplet", "Fe(CO)3(NCMe)⁺": "quartet", "Fe(CO)3(NCMe)⁻": "doublet"}, "in_ωB97M-V_eV": {"adiabatic ionisation energy": 5.84, "adiabatic electron affinity, to Fe(CO)3(NCMe)⁻ (rearranged)": 1.93}, "notes": ["Fe(CO)3(NCMe)⁻ has 1 stretched or broken Fe–N bond (3.14 Å), 1 stretched or broken C–C bond (2.74 Å) and 2 new Fe–C contacts at a bonding distance (1.98, 2.05 Å).", "In ωB97M-V a doublet form of Fe(CO)3(NCMe)⁻ with no acetonitrile split lies 0.48 eV higher at 0 K, and gives an affinity of 1.45 eV."]}, {"species": "CO", "name": "carbon monoxide", "spins": {"CO": "singlet", "CO⁺": "doublet"}, "in_ωB97M-V_eV": {"adiabatic ionisation energy": 14.21}, "notes": ["No form of CO⁻ was found that holds its electron and lies less than 1 eV above CO, in ωB97X-D3(BJ) and without zero-point energy."]}], "thresholds": [{"bond dissociation energy at 0 K": "Fe(CO)4(NCMe) → Fe(CO)3(NCMe) + CO", "eV": {"ωB97M-V": 0.95, "PBE0-D3(BJ)": 1.13, "r²SCAN-D4": 1.42, "B2GP-PLYP-D3(BJ)": 3.16}, "agreement": "They agree on its sign, and span 2.21 eV (233% of ωB97M-V's).", "of_which_eV": {"zero-point": -0.16, "spin–orbit": 0.0}}, {"dissociative ionisation": "e⁻ + Fe(CO)4(NCMe) → Fe(CO)3(NCMe)⁺ + CO + 2 e⁻", "eV": {"ωB97M-V": 6.79, "PBE0-D3(BJ)": 7.4, "r²SCAN-D4": 8.43, "B2GP-PLYP-D3(BJ)": 9.28}, "agreement": "They agree on its sign, and span 2.49 eV (37% of ωB97M-V's).", "of_which_eV": {"zero-point": -0.19, "spin–orbit": 0.0}, "dissociation_energy_of_Fe(CO)4(NCMe)⁺_into_these_in_ωB97M-V_eV": 0.63}, {"dissociative ionisation": "e⁻ + Fe(CO)4(NCMe) → Fe(CO)3(NCMe) + CO⁺ + 2 e⁻", "eV": {"ωB97M-V": 15.17, "PBE0-D3(BJ)": 15.11, "r²SCAN-D4": 15.26, "B2GP-PLYP-D3(BJ)": 17.19}, "agreement": "They agree on its sign, and span 2.08 eV (14% of ωB97M-V's).", "of_which_eV": {"zero-point": -0.15, "spin–orbit": 0.0}, "dissociation_energy_of_Fe(CO)4(NCMe)⁺_into_these_in_ωB97M-V_eV": 9.01}, {"dissociative attachment": "e⁻ + Fe(CO)4(NCMe) → Fe(CO)3(NCMe)⁻ (rearranged) + CO", "eV": {"ωB97M-V": -0.98, "PBE0-D3(BJ)": -0.65, "r²SCAN-D4": -0.61, "B2GP-PLYP-D3(BJ)": 0.27}, "agreement": "They disagree on its sign, and span 1.25 eV (128% of ωB97M-V's).", "of_which_eV": {"zero-point": -0.21, "spin–orbit": 0.0}, "dissociation_energy_of_Fe(CO)4(NCMe)⁻_into_these_in_ωB97M-V_eV": 0.53}, {"ion pair": "e⁻ + Fe(CO)4(NCMe) → Fe(CO)3(NCMe)⁻ (rearranged) + CO⁺ + e⁻", "eV": {"ωB97M-V": 13.24, "PBE0-D3(BJ)": 13.32, "r²SCAN-D4": 13.23, "B2GP-PLYP-D3(BJ)": 14.29}, "agreement": "They agree on its sign, and span 1.06 eV (8% of ωB97M-V's).", "of_which_eV": {"zero-point": -0.2, "spin–orbit": 0.0}}]}, {"parts": [{"species": "Fe(CO)4", "name": "tetracarbonyliron", "spins": {"Fe(CO)4": "triplet", "Fe(CO)4⁺": "doublet", "Fe(CO)4⁻": "doublet"}, "in_ωB97M-V_eV": {"adiabatic ionisation energy": 6.96, "adiabatic electron affinity": 1.92}}, {"species": "MeCN", "name": "acetonitrile", "spins": {"MeCN": "singlet", "MeCN⁺": "doublet"}, "in_ωB97M-V_eV": {"adiabatic ionisation energy": 11.86}, "notes": ["No form of MeCN⁻ was found that holds its electron and lies less than 1 eV above MeCN, in ωB97X-D3(BJ) and without zero-point energy."]}], "thresholds": [{"bond dissociation energy at 0 K": "Fe(CO)4(NCMe) → Fe(CO)4 + MeCN", "eV": {"ωB97M-V": 0.85, "PBE0-D3(BJ)": 0.93, "r²SCAN-D4": 1.16, "B2GP-PLYP-D3(BJ)": 2.4}, "agreement": "They agree on its sign, and span 1.55 eV (182% of ωB97M-V's).", "of_which_eV": {"zero-point": -0.11, "spin–orbit": 0.0}}, {"dissociative ionisation": "e⁻ + Fe(CO)4(NCMe) → Fe(CO)4⁺ + MeCN + 2 e⁻", "eV": {"ωB97M-V": 7.81, "PBE0-D3(BJ)": 8.23, "r²SCAN-D4": 8.9, "B2GP-PLYP-D3(BJ)": 9.96}, "agreement": "They agree on its sign, and span 2.15 eV (28% of ωB97M-V's).", "of_which_eV": {"zero-point": -0.08, "spin–orbit": 0.0}, "dissociation_energy_of_Fe(CO)4(NCMe)⁺_into_these_in_ωB97M-V_eV": 1.65}, {"dissociative ionisation": "e⁻ + Fe(CO)4(NCMe) → Fe(CO)4 + MeCN⁺ + 2 e⁻", "eV": {"ωB97M-V": 12.71, "PBE0-D3(BJ)": 12.72, "r²SCAN-D4": 12.83, "B2GP-PLYP-D3(BJ)": 14.47}, "agreement": "They agree on its sign, and span 1.76 eV (14% of ωB97M-V's).", "of_which_eV": {"zero-point": -0.25, "spin–orbit": 0.0}, "dissociation_energy_of_Fe(CO)4(NCMe)⁺_into_these_in_ωB97M-V_eV": 6.55}, {"dissociative attachment": "e⁻ + Fe(CO)4(NCMe) → Fe(CO)4⁻ + MeCN", "eV": {"ωB97M-V": -1.07, "PBE0-D3(BJ)": -1.25, "r²SCAN-D4": -1.42, "B2GP-PLYP-D3(BJ)": 0.33}, "agreement": "They disagree on its sign, and span 1.75 eV (164% of ωB97M-V's).", "of_which_eV": {"zero-point": -0.09, "spin–orbit": 0.0}, "dissociation_energy_of_Fe(CO)4(NCMe)⁻_into_these_in_ωB97M-V_eV": 0.43}, {"ion pair": "e⁻ + Fe(CO)4(NCMe) → Fe(CO)4⁻ + MeCN⁺ + e⁻", "eV": {"ωB97M-V": 10.79, "PBE0-D3(BJ)": 10.53, "r²SCAN-D4": 10.25, "B2GP-PLYP-D3(BJ)": 12.39}, "agreement": "They agree on its sign, and span 2.14 eV (20% of ωB97M-V's).", "of_which_eV": {"zero-point": -0.23, "spin–orbit": 0.0}}]}], "notes": ["In ωB97M-V the lowest dissociative ionisation here is e⁻ + Fe(CO)4(NCMe) → Fe(CO)3(NCMe)⁺ + CO + 2 e⁻, at 6.79 eV. It's the lowest in the other methods too.", "In ωB97M-V the lowest dissociative attachment here is e⁻ + Fe(CO)4(NCMe) → Fe(CO)4⁻ + MeCN, at -1.07 eV. Another is lower in B2GP-PLYP-D3(BJ)."]}, "structures": [{"species": "Fe(CO)4(NCMe)", "spin": "singlet", "in_ωB97X-D3(BJ)": {"parts": [{"part": "Fe", "count": 1, "Hirshfeld_charge_e": -0.07}, {"part": "CO", "count": 3, "distances_Å": {"Fe–C": 1.812}, "Hirshfeld_charge_e": -0.05}, {"part": "CO", "count": 1, "distances_Å": {"Fe–C": 1.786}, "Hirshfeld_charge_e": 0.0}, {"part": "NCMe", "count": 1, "distances_Å": {"Fe–N": 1.96}, "Hirshfeld_charge_e": 0.23}], "angles_degrees": {"C–Fe–C": [91, 120], "C–Fe–N": [89, 180]}, "zero_point_energy_eV": 2.229, "atoms_Å": "Fe 0.000 0.000 0.000; C 1.778 0.292 0.196; O 2.903 0.470 0.321; C -0.678 -0.407 -1.631; O -1.105 -0.670 -2.662; C -1.087 0.053 1.449; O -1.772 0.079 2.367; C -0.276 1.739 -0.298; O -0.454 2.852 -0.490; C 0.696 -4.448 0.761; C 0.475 -3.024 0.517; N 0.301 -1.909 0.326; H 1.774 -4.645 0.851; H 0.290 -5.035 -0.075; H 0.194 -4.747 1.692"}}, {"species": "Fe(CO)4(NCMe)⁺", "spin": "doublet", "⟨S²⟩_in_ωB97M-V": 0.76, "spins_relaxed": ["doublet", "quartet"], "starts_relaxed": {"by the learned potential": 46, "by DFT": 4}, "in_ωB97X-D3(BJ)": {"parts": [{"part": "Fe", "count": 1, "Hirshfeld_charge_e": 0.08, "Hirshfeld_spin": 0.91}, {"part": "CO", "count": 1, "distances_Å": {"Fe–C": 1.94}, "Hirshfeld_charge_e": 0.13, "Hirshfeld_spin": 0.02}, {"part": "CO", "count": 2, "distances_Å": {"Fe–C": 1.896}, "Hirshfeld_charge_e": 0.17, "Hirshfeld_spin": 0.02}, {"part": "CO", "count": 1, "distances_Å": {"Fe–C": 1.854}, "Hirshfeld_charge_e": 0.13, "Hirshfeld_spin": 0.01}, {"part": "NCMe", "count": 1, "distances_Å": {"Fe–N": 1.974}, "Hirshfeld_charge_e": 0.32, "Hirshfeld_spin": 0.02}], "angles_degrees": {"C–Fe–C": [90, 95, 98, 169], "C–Fe–N": [89, 98, 164]}, "zero_point_energy_eV": 2.203, "atoms_Å": "Fe 0.000 0.000 0.000; C 1.843 0.605 0.003; O 2.920 0.939 0.008; C -0.058 -0.377 -1.857; O -0.072 -0.610 -2.959; C -0.269 0.242 1.861; O -0.410 0.379 2.970; C -0.801 1.642 -0.317; O -1.281 2.646 -0.509; C 0.691 -4.457 0.782; C 0.487 -3.035 0.534; N 0.327 -1.917 0.338; H -0.233 -5.004 0.544; H 0.948 -4.611 1.840; H 1.510 -4.825 0.147"}}, {"species": "Fe(CO)4(NCMe)⁻", "spin": "doublet", "⟨S²⟩_in_ωB97M-V": 0.78, "starts_relaxed": {"by the learned potential": 26, "by DFT": 6}, "in_ωB97X-D3(BJ)": {"parts": [{"part": "Fe", "count": 1, "Hirshfeld_charge_e": -0.15, "Hirshfeld_spin": 0.82}, {"part": "CO", "count": 1, "distances_Å": {"Fe–C": 1.791}, "Hirshfeld_charge_e": -0.2, "Hirshfeld_spin": 0.06}, {"part": "CO", "count": 2, "distances_Å": {"Fe–C": 1.78}, "Hirshfeld_charge_e": -0.21, "Hirshfeld_spin": 0.06}, {"part": "CO", "count": 1, "distances_Å": {"Fe–C": 1.77}, "Hirshfeld_charge_e": -0.18, "Hirshfeld_spin": -0.01}, {"part": "NCMe", "count": 1, "distances_Å": {"Fe–N": 6.518}, "Hirshfeld_charge_e": -0.05, "Hirshfeld_spin": 0.0}], "angles_degrees": {"C–Fe–C": [98, 99, 116, 118], "C–Fe–N": [66, 166]}, "zero_point_energy_eV": 2.148, "atoms_Å": "Fe 0.000 0.000 0.000; C -0.251 1.671 -0.594; O -0.468 2.743 -0.981; C 0.658 -1.209 -1.128; O 1.030 -2.051 -1.840; C 0.368 -0.242 1.724; O 0.553 -0.462 2.852; C -1.680 -0.556 0.019; O -2.774 -0.949 0.042; C -0.472 -3.680 1.207; C -0.599 -5.064 1.672; N -0.697 -6.152 2.038; H -0.015 -3.053 1.985; H -1.459 -3.266 0.963; H 0.157 -3.632 0.308"}}], "notes_on_the_results": {"doubts": ["ωB97M-V lies 0.61 eV outside the other functionals' range for e⁻ + Fe(CO)4(NCMe) → Fe(CO)3(NCMe)⁺ + CO + 2 e⁻ (and over 0.3 eV for the adiabatic ionisation energy and 2 more thresholds), so the main value is unsure. In smaller compounds of transition metals where it did so, CCSD(T) usually lay towards the others.", "The double hybrid lies 1.93 eV outside the other functionals' range for e⁻ + Fe(CO)4(NCMe) → Fe(CO)3(NCMe) + CO⁺ + 2 e⁻ (and over 0.6 eV for the vertical ionisation energy, the adiabatic ionisation energy, the adiabatic electron affinity and 9 more thresholds). Either side may be wrong, as where one determinant describes a species badly.", "The methods disagree on the form of Fe(CO)4(NCMe)⁻: another is lower in B2GP-PLYP-D3(BJ), by up to 0.56 eV.", "In the reference determinant of B2GP-PLYP-D3(BJ), Fe(CO)4(NCMe)⁻ is a mixture of spins (⟨S²⟩ is 1.76, against 0.75 for a pure doublet), which makes B2GP-PLYP-D3(BJ) less sure.", "In the reference determinant of B2GP-PLYP-D3(BJ), Fe(CO)3(NCMe) is a mixture of spins (⟨S²⟩ is 2.77, against 2.00 for a pure triplet), which makes B2GP-PLYP-D3(BJ) less sure.", "The methods disagree on the spin of Fe(CO)3(NCMe)⁺: the doublet is lower in r²SCAN-D4 and B2GP-PLYP-D3(BJ), by up to 0.28 eV. The relaxed Fe(CO)3(NCMe)⁺ is taken as the quartet in every method.", "In the reference determinant of B2GP-PLYP-D3(BJ), Fe(CO)3(NCMe)⁻ is a mixture of spins (⟨S²⟩ is 0.95, against 0.75 for a pure doublet), which makes B2GP-PLYP-D3(BJ) less sure.", "The methods disagree on the spin of Fe(CO)4: the singlet is lower in B2GP-PLYP-D3(BJ), by up to 1.11 eV. The relaxed Fe(CO)4 is taken as the triplet in every method.", "In the reference determinant of B2GP-PLYP-D3(BJ), Fe(CO)4 is a mixture of spins (⟨S²⟩ is 2.44, against 2.00 for a pure triplet), which makes B2GP-PLYP-D3(BJ) less sure.", "The methods disagree on the spin of Fe(CO)4⁺: the quartet is lower in ωB97M-V, by up to 0.05 eV. The relaxed Fe(CO)4⁺ is taken as the doublet in every method.", "In the reference determinant of B2GP-PLYP-D3(BJ), Fe(CO)4⁻ is a mixture of spins (⟨S²⟩ is 1.73, against 0.75 for a pure doublet), which makes B2GP-PLYP-D3(BJ) less sure.", "In the reference determinant of B2GP-PLYP-D3(BJ), Fe(CO)4(NCMe) at the anion's structure is a mixture of spins (⟨S²⟩ is 2.32, against 2.00 for a pure triplet), which makes B2GP-PLYP-D3(BJ) less sure."]}, "run_times": ["ωB97X-D3(BJ) relaxations of a neutral species, with its vibrations, and its single points in four functionals and with spin–orbit coupling, and its ions at that structure, its Hartree–Fock orbitals and its dipole in small fields, in PySCF (15 atoms): 1,042 s on 16 vCPUs (Intel Xeon).", "search over the ions' shapes, conformers and spins, with the learned potential OrbMol-v2, 4 runs (6 to 15 atoms): 21 to 118 s each on 4 vCPUs (AMD EPYC, Intel Xeon).", "ωB97X-D3(BJ) relaxations of a cation, with its vibrations, and its single points in four functionals and with spin–orbit coupling, in PySCF (15 atoms): 2,596 s on 16 vCPUs (AMD EPYC).", "ωB97X-D3(BJ) relaxations of an anion, with its vibrations, and its single points in four functionals and with spin–orbit coupling, in PySCF (15 atoms): 2,864 s on 16 vCPUs (Intel Xeon).", "ωB97X-D3(BJ) relaxations of an anion, with a single point in ωB97M-V, in PySCF (15 atoms): 804 s on 8 vCPUs (AMD EPYC).", "ωB97X-D3(BJ) relaxations of an anion, with its vibrations, and its single points in four functionals and with spin–orbit coupling, in PySCF, 6 runs (9 to 15 atoms): 955 to 3,114 s each on 8 vCPUs (AMD EPYC, Intel Xeon).", "ωB97X-D3(BJ) relaxations of a neutral species, with its vibrations, and its single points in four functionals and with spin–orbit coupling, and its ions at that structure, its Hartree–Fock orbitals and its dipole in small fields, in PySCF, 2 runs (9 to 13 atoms): 1,797 to 2,067 s each on 8 vCPUs (AMD EPYC).", "ωB97X-D3(BJ) relaxations of a cation, with its vibrations, and its single points in four functionals and with spin–orbit coupling, in PySCF, 2 runs (9 to 13 atoms): 1,526 to 1,771 s each on 8 vCPUs (AMD EPYC).", "ωB97X-D3(BJ) relaxations of a neutral species, with its vibrations, and its single points in four functionals and with spin–orbit coupling, and its ions at that structure, its Hartree–Fock orbitals and its dipole in small fields, in PySCF, 2 runs (2 to 6 atoms): 21 to 127 s each on 4 vCPUs (AMD EPYC).", "ωB97X-D3(BJ) relaxations of a cation, with its vibrations, and its single points in four functionals and with spin–orbit coupling, in PySCF, 2 runs (2 to 6 atoms): 26 to 126 s each on 4 vCPUs (AMD EPYC).", "ωB97X-D3(BJ) relaxations of an anion, in PySCF, 2 runs (2 to 6 atoms): 14 to 135 s each on 4 vCPUs (AMD EPYC)."]}